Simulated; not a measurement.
{"fragment": "Al", "formula": "Al", "covered_by": "Al*, 21 in the cell, or 13.2 a nm²", "face": "Ru(0001)", "about": "Part of a network of reactions for the thermal atomic layer deposition of Ru on itself. The slab was cut from the crystal at rev-vdW-DF2's lattice (a = 2.711, c = 4.276 Å), and is 6.4 Å thick, with its lowest 50% of atoms held. In rev-vdW-DF2's tests of this slab with Cl, CO and an adatom, a finer k-mesh than the energies' moved an energy of adsorption by up to 0.01 eV (0.5%), a wider cell (where the site was the same) by 0.01 eV (0.6%), and more held layers by 0.07 eV (3.3%), where the percentages are of those energies' mean size.", "method": "Plane-wave PAW DFT in our DFT code. rev-vdW-DF2 made the structures and vibrations, from starts that learned potentials proposed, and r²SCAN+rVV10, optB88-vdW and RPBE are single points on those structures. optB88-vdW is close kin to rev-vdW-DF2, so their agreement shows little. RPBE has no dispersion, so it binds large fragments too weakly, to the slab and to each other. A star marks what is adsorbed. Energies are electronic, with no zero-point energy unless they say so. PET-MAD ran with D3 dispersion. The slab is Ru100, with its lowest 50 atoms held, in a cell of 1.59 nm² by 22.5 Å, with a dipole correction. Its k-mesh is 2×2 shifted for structures and 3×3 shifted for energies, which are extrapolated from a Gaussian smearing of 0.2 eV. Each energy had a search for lower electronic states. rev-vdW-DF2's also tested for a magnet, and the other methods have spin only where it found one. In a bond or a structure the slab's atoms are marked (s) and the layer's (l), and z is from the slab's highest atom under the layer alone. Atoms count as bonded within 1.22 times the sum of their covalent radii plus 0.1 Å, and hollows of different stacking aren't told apart. Wavenumbers are with the slab held still, so by the reduced mass the stretch of a bond to one of its atoms is too low, by up to about half where that atom is much the lighter. The layer is held still too, so the stretch of a heavy atom's bond to one of its light atoms can be several times too low. The layer serves as the surface. Its atoms stay near their places in the lowest arrangement found in which all touch the slab, and none of the slab's moves by over about 1.8 Å. Each energy is taken against that layer alone. Whatever the equation names is added to the whole layer. Whether such a layer would form, or last at a process's temperature, isn't tested here.", "the_layer_alone_in_rev-vdW-DF2": {"copies_by_their_bonds": {"Al to 3 Ru": 21}, "contacts_of_bonding_length_between_copies": {"Al–Al": 51}}, "known_errors": ["Against 9 binding energies of H, O and small molecules on Ru, Rh and Ir, derived from measurements, the mean absolute error was 0.33 eV (29% of the mean size) in rev-vdW-DF2, 0.49 (43%) in r²SCAN+rVV10, 0.33 (29%) in optB88-vdW and 0.29 (25%) in RPBE. In rev-vdW-DF2, all of them were too strong. RPBE's error is mostly that of NH₃ and two alkanes, which it binds too weakly or not at all. In rev-vdW-DF2, 7 differences between them of over 0.2 eV (0.61 on average) were 25% off, and 100% had the right sign. So rev-vdW-DF2 missed our pass mark (0.2 eV and 25%, with differences under 50% off and 85% right in sign). Trends between faces are barely tested. No measured case had a halogen, a precursor or a large ligand, or was on Mo or a compound.", "That check is of clean faces. Among spectators only two values were checked, water's binding among O on Ru and CO's barrier to burning among O on Rh (with 0.44 of a layer, against the measured 0.5), and the mean absolute error was 0.18 eV (20% of the mean size) in rev-vdW-DF2, 0.33 (37%) in r²SCAN+rVV10, 0.18 (21%) in optB88-vdW and 0.27 (30%) in RPBE. These are too few for a pass.", "A lower arrangement may exist. A fragment that is no step's reactant has seldom had such a start.", "Of 161 random states and tops on covered faces, a search twice as long from another seed found one lower by over 0.1 eV for 29 (18%), by 1.12 eV at most, and only a higher one for 25. It found one for 1 of the 2 that had none.", "In 14 random cases with no spin in the narrower cells, VASP's r²SCAN+rVV10 gave the saddles' heights over their two ends within 0.008 eV of this program's on average (1.0% of their mean size), and 0.04 eV at worst."], "search": "The learned potential PET-MAD relaxed 32 starts. Another learned potential relaxed the lowest again, with more starts. DFT relaxed 3 of the proposed structures.", "reaction": "Al(solid) → Al*", "its_energy_eV": {"covered": {"rev-vdW-DF2": -0.64, "r²SCAN+rVV10": -0.97, "optB88-vdW": -0.57, "RPBE": -0.62, "range": "0.40 eV, 57% of their mean size (0.40 eV without RPBE)", "signs": "agree"}, "clean": {"rev-vdW-DF2": -0.83, "r²SCAN+rVV10": -0.79, "optB88-vdW": -0.88, "RPBE": -0.51}}, "rise_from_the_clean_face_eV": {"rev-vdW-DF2": 0.18, "r²SCAN+rVV10": -0.18, "optB88-vdW": 0.31, "RPBE": -0.11, "range": "0.49 eV, 251% of their mean size (0.49 eV without RPBE)", "signs": "differ"}, "in_rev-vdW-DF2": {"bonded": "Al to 5 Al and 3 Ru", "bonded_on_the_clean_face": "Al to 3 Ru", "bonds_to_the_slab_Å": {"Al1–Ru(s)": [2.53, 2.68, 2.68], "Al1–Al(l)": [2.7, 2.72, 2.81, 2.87, 2.92]}, "bader_charge_e": 0.72, "work_function_eV": {"the_layer_alone": 4.56, "with_it": 4.54}, "wavenumbers_cm-1": "204 239 242", "structure_Å": "Al1 0.00 0.00 2.07; Ru(s) 1.55 -0.68 0.00; Ru(s) 0.21 1.67 -0.01; Ru(s) -1.16 -0.67 -0.07; Al(l) 1.36 -2.35 2.07; Al(l) -2.49 -1.29 2.04; Al(l) -1.19 2.42 2.08; Al(l) 2.86 0.08 2.08; Al(l) 1.54 2.48 2.08"}, "notes": ["Some of the clean face's values are from a cell of another width."], "doubts": ["Some of these results are doubtful; see the notes after them."], "notes_on_the_results": {"doubts": ["Al* moves distant atoms of the slab or the layer by up to 1.3 Å, so its energy may include a change of the face itself."]}, "run_times": ["a search for a fragment's layers with the learned potential PET-MAD (131 atoms): 2,350 s on 16 vCPUs (Intel Xeon).", "anneals by molecular dynamics, and relaxations with a learned potential, and not DFT (121 atoms): 147 s on one shared H100.", "relaxations with a learned potential, and not DFT, 2 runs (121 to 122 atoms): 2 to 3 s each on one shared H100.", "rev-vdW-DF2 relaxation of a slab in our DFT code, 8 runs (121 to 122 atoms): 93 to 381 s each on 16 vCPUs (AMD EPYC, Intel Xeon).", "rev-vdW-DF2 single point on a slab in our DFT code, with a search for lower electronic states, 3 runs (121 to 122 atoms): 67 to 1,157 s each on 16 vCPUs (AMD EPYC, Intel Xeon).", "a search for a fragment's poses with the learned potential PET-MAD (122 atoms): 118 s on 16 vCPUs (AMD EPYC).", "r²SCAN+rVV10 single point on a slab in our DFT code, with a search for lower electronic states, 2 runs (121 to 122 atoms): 249 to 327 s each on 16 vCPUs (AMD EPYC).", "optB88-vdW single point on a slab in our DFT code, with a search for lower electronic states, 2 runs (121 to 122 atoms): 106 to 181 s each on 16 vCPUs (AMD EPYC, Intel Xeon).", "RPBE single point on a slab in our DFT code, with a search for lower electronic states, 2 runs (121 to 122 atoms): 88 to 208 s each on 16 vCPUs (AMD EPYC, Intel Xeon).", "rev-vdW-DF2 force constants of an adsorbate by finite differences in our DFT code (122 atoms): 422 s on 16 vCPUs (Intel Xeon)."]}